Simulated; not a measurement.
{"formula": "PmCl2F", "space_group": "R3m", "property": "refractive index and optical absorption", "method": {"name": "r²SCAN+rVV10 by independent particles, moved to HSE06's gap, without excitons, local fields, phonons or spin–orbit coupling", "program": "our DFT code", "known_error": "We have no test with 4f electrons held in the core, and in our tests on 54 other crystals with direct gaps over 1.2 eV, it missed the refractive index measured below the gap by 3% on average."}, "notes": ["Local fields would lower the index and the absorption most for light polarised perpendicular to its layers. In our tests on four layered semiconductors, that index less the one within the layers was 0.2 to 0.6 too high, so a large birefringence may be half the real one, and a small one many times too small or of the wrong sign. The 4f electrons of Pm are held in the core, so every transition from or to them is missing, and the real crystal can absorb light below these onsets.", "The onsets rest on HSE06's gap, which is too narrow in such halides, and leave out excitons, which lower a real edge and so take back part of that error. In our tests on five, that gap lay from 1.5 eV under the measured edge of absorption to 0.3 above it.", "The remaining notes are on the crystal's structure and ground state.", "Pm is calculated as trivalent, with its 4f electrons held in the core, so their moment and levels are left out. Its PAW file is pslibrary's, regenerated with an added f projector that was set by agreement with VASP.", "The gap in r²SCAN+rVV10 is usually too narrow, but the 4f levels that are left out, above all Pr's and Tb's, can really lie inside a wide gap, and make the real one narrower still."], "values": {"refractive_index_at_long_wavelengths": 1.78, "electronic_permittivity": 3.18, "refractive_index_at_589_nm": 1.81, "refractive_index_at_589_nm_by_polarisation": {"across c": 1.83, "along c": 1.77}, "birefringence_at_long_wavelengths": 0.053, "birefringence_at_589_nm": 0.055, "abbe_number": 44, "onset_of_direct_absorption_at_1_per_μm_eV": 6.21, "onset_above_band_gap_eV": 0.58, "onset_of_direct_absorption_at_10_per_μm_eV": 6.99, "direct_absorption_at_589_nm_per_μm": 0, "efficiency_of_an_ideal_solar_cell_0.5_μm_thick_by_direct_absorption_percent": 0.0}, "structure": {"cell": {"a": 4.026, "c": 19.207}, "sites": [["Pm", "3a", 0, 0, 0], ["Cl", "3a", 0, 0, 0.2413], ["Cl", "3a", 0, 0, 0.4252], ["F", "3a", 0, 0, 0.6665]], "relaxed_in": "r²SCAN+rVV10", "starting_structure": "a calculated one from the Alexandria database"}, "ground_state": {"method": "r²SCAN+rVV10", "program": "our DFT code", "energy_above_hull_meV_per_atom": 28, "magnetic_order_without_4f_moments": "none"}, "notes_on_the_results": {"notes": ["Every transition is moved up by 0.87 eV, which makes the least direct gap 5.87 eV, as in HSE06. The band gap in HSE06 is 5.64 eV, and without phonons nothing is absorbed between the two.", "The transition across r²SCAN+rVV10's least direct gap, at Γ, is weak: its Kane energy 2|p|²/m is 0.10 eV, as a mean over polarisations (0.00 across c and 0.30 along c). The first transition at that point whose mean Kane energy is 1 eV or more lies 0.48 eV higher.", "Direct absorption that is under 1 per μm, but can still matter in a thick piece, begins at the least direct gap of 5.87 eV.", "Some polarisation reaches 1 per μm at 6.01 eV, and at 6.24 eV all of them do, a spread of 0.23 eV. By axis, it is first reached at 6.24 eV across c and 6.01 eV along c.", "Up to 13 eV, the mean ε₂, smoothed by 0.1 eV, has peaks of 7.3 at 8.4 eV and 4.4 at 12.6 eV."]}, "run_times": {"this_property": ["Our DFT code, HSE06 single point with band energies (4 atoms, 64 k-points, bands at 1 k-point): 18 s on 16 vCPUs (Intel Xeon).", "Our DFT code, r²SCAN+rVV10 single point with independent-particle optics (4 atoms, 196 k-points, 39 bands, k·p interpolation between the k-points): 21 s on 4 vCPUs (Intel Xeon).", "Our DFT code, r²SCAN+rVV10 single point with independent-particle optics (4 atoms, 196 k-points, 1 k-point for the optics, 16 empty bands): 16 s on 4 vCPUs (Intel Xeon).", "Together these used 7.3 vCPU-minutes."]}}